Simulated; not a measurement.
{"formula": "CaMnBr4", "space_group": "C2/m", "property": "refractive index and optical absorption", "method": {"name": "r²SCAN+U+rVV10 by independent particles, moved to HSE06's gap, without excitons, local fields, phonons or spin–orbit coupling", "program": "dft", "known_error": "We have no test on magnets, and in our tests on 54 other crystals with direct gaps over 1.2 eV, it missed the refractive index measured below the gap by 3% on average."}, "notes": ["In a magnet one shift for all transitions is crude, and those within an ion's own shell, which colour many such crystals, are missing. Local fields would lower the index and the absorption most for light polarised perpendicular to its layers. In our tests on four layered semiconductors, that index less the one within the layers was 0.2 to 0.6 too high, so a large birefringence may be half the real one, and a small one many times too small or of the wrong sign.", "The onsets share the error of HSE06's gap. We have no test on such salts of divalent manganese, and in our tests on ten ionic halides without moments, to which it gave 4 to 6 eV, HSE06 was 1.1 to 2.6 eV narrower than the measured band gap.", "The remaining notes are on the crystal's structure and ground state.", "In our tests on five chlorides and bromides, the gap in r²SCAN with a U was up to 1.5 eV too narrow.", "r²SCAN+U+rVV10 can choose the wrong magnetic order, or give one to a crystal that really has none."], "structure": {"cell": {"a": 14.383, "b": 4.029, "c": 7.002, "beta": 119.35}, "sites": [["Ca", "2a", 0, 0, 0], ["Mn", "2d", 0, 0.5, 0.5], ["Br", "4i", 0.1219, 0, 0.4722], ["Br", "4i", 0.3758, 0, 0.0606]], "relaxed_in": "r²SCAN+U+rVV10 (U = 1.7 eV on Mn)", "starting_structure": "a calculated one from the Alexandria database"}, "values": {"refractive_index_at_long_wavelengths": 1.86, "electronic_permittivity": 3.45, "refractive_index_at_589_nm": 1.9, "refractive_index_at_589_nm_by_polarisation": {"perpendicular to the bc plane": 1.87, "along c": 1.91, "along b": 1.91}, "birefringence_at_long_wavelengths": 0.038, "birefringence_at_589_nm": 0.042, "abbe_number": 32, "onset_of_direct_absorption_at_1_per_μm_eV": 5.09, "onset_above_band_gap_eV": 0.42, "onset_of_direct_absorption_at_10_per_μm_eV": 5.7, "direct_absorption_at_589_nm_per_μm": 0, "efficiency_of_an_ideal_solar_cell_0.5_μm_thick_by_direct_absorption_percent": 0.0}, "ground_state": {"method": "r²SCAN+U+rVV10", "program": "dft", "energy_above_hull_meV_per_atom": 15, "magnetic_order": "antiferromagnetic"}, "notes_on_the_results": {"notes": ["Every transition is moved up by 0.67 eV, which makes the least direct gap 4.67 eV, as in HSE06. That is also its band gap, to within 0.02 eV.", "The transition across r²SCAN+U+rVV10's least direct gap is forbidden or nearly so: its Kane energy 2|p|²/m is under 0.01 eV. The first transition at that point whose mean Kane energy is 1 eV or more lies 1.29 eV higher.", "Direct absorption that is under 1 per μm, but can still matter in a thick piece, begins at the least direct gap of 4.67 eV.", "Some polarisation reaches 1 per μm at 5.06 eV, and at 5.30 eV all of them do, a spread of 0.24 eV. The first polarisation lies at 23° from a and the last at 55° from a, 78° apart. In between, the strongest absorption falls back to 1.4 per μm, at 5.14 eV.", "Up to 12 eV, the mean ε₂, smoothed by 0.1 eV, has peaks of 3.4 at 6.5 eV, 5.4 at 7.6 eV and 5.5 at 8.8 eV."]}, "run_times": {"this_property": ["HSE06 single point with band energies (12 atoms, 25 k-points, bands at 6 k-points, spin-polarised): 48 s on 16 vCPUs (Intel Xeon).", "r²SCAN+U+rVV10 single point with independent-particle optics (12 atoms, 135 k-points, 136 bands, k·p interpolation between the k-points, spin-polarised): 33 s on 16 vCPUs (AMD EPYC).", "r²SCAN+U+rVV10 single point with independent-particle optics (12 atoms, 135 k-points, 1 k-point for the optics, 51 empty bands, spin-polarised): 34 s on 16 vCPUs (Intel Xeon).", "Together these used 31 vCPU-minutes."]}}